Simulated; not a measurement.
{"formula": "CuAlOSe", "space_group": "P4/nmm", "property": "surface energy and work function", "of": {"face": "(1 0 3)", "termination": "Al, with Se at 0.27 Å beneath it as cut"}, "method": {"name": "r²SCAN on a slab", "program": "dft"}, "notes": ["The cut parts a slightly buckled plane of atoms, and a face that ends in the whole plane can have very different values.", "The cut breaks 12.4 Al–O (1.93 Å), 4.1 Cu–Cu (2.49 Å) and 4.1 Cu–Se (2.49 Å) bonds per nm², besides 8.3 Al–Se (3.08 Å) contacts, for the two new faces together.", "The slab is bare and stoichiometric. A learned potential (PET-OMat) chose its cut and starting positions, from which r²SCAN relaxed it, with its middle held.", "The remaining notes are on the crystal's structure and ground state.", "r²SCAN puts Cu's and Ag's filled d levels too high, so such a compound's gap is typically 0.6 to 1.1 eV too narrow, and can close."], "structure": {"origin_choice": 2, "cell": {"a": 3.521, "c": 8.746}, "sites": [["Cu", "2a", 0.75, 0.25, 0], ["Al", "2c", 0.25, 0.25, 0.4087], ["O", "2b", 0.75, 0.25, 0.5], ["Se", "2c", 0.25, 0.25, 0.7985]], "relaxed_in": "r²SCAN", "starting_structure": "a calculated one from the Open Quantum Materials Database", "slab": {"atoms": 40, "thickness_A": 11.2, "surface_cell": {"a": 3.52, "b": 13.71, "gamma": 90.0}}}, "values": {"surface_energy_J_per_m2": null, "work_function_eV": null}, "ground_state": {"method": "r²SCAN", "program": "dft", "energy_above_hull_meV_per_atom": 447, "magnetic_order": "none"}, "notes_on_the_results": {"notes": ["The relaxed slab lies lower in energy than the crystal, so it has found another structure. So its figures are unreliable, and none is given as a value."], "on_the_method": {"known_error": "None applies, since it gives no value."}}, "run_times": {"this_property": ["The learned potential PET-OMat, first guess at the structure, which DFT may not use (8 atoms): 8 s on 4 vCPUs (Intel Xeon).", "The learned potential PET-OMat, screening and relaxations of candidate slabs, 4 runs (at most 112 atoms): from 2.8 min (1 face) to 14 min (12 faces) on 16 vCPUs (AMD EPYC), summing to 25 min.", "r²SCAN relaxation in a fixed cell, 3 runs (cell with vacuum): from 54 s (32 atoms, 44 k-points, 9 steps) to 3.5 min (56 atoms, 20 k-points, 9 steps) on 16 vCPUs, summing to 6.2 min.", "r²SCAN single point, 2 runs (cell with vacuum): 38 s (32 atoms, 96 k-points) and 83 s (56 atoms, 42 k-points) on 16 vCPUs (AMD EPYC).", "r²SCAN single point, 4 runs: from 45 s (8 atoms, 1,920 k-points) to 6.3 min (40 atoms, 64 k-points, cell with vacuum) on 4 vCPUs, summing to 9.3 min.", "Together these used 9.6 vCPU-hours.", "These runs were for 3 cuts of its faces together."]}}